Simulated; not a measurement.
{"formula": "BaSnV2O8", "space_group": "P-3", "property": "elastic stiffness", "method": {"name": "r²SCAN, from the stresses under strains of about 1% with the atoms relaxed, at 0 K", "program": "dft", "known_error": "In our tests of r²SCAN on semiconductors and insulators without moments, the bulk modulus was typically 6% from the measured one (167 crystals), and the shear modulus 4%, mostly too high (57)."}, "notes": ["The constants are the independent ones, in Voigt's notation, with x along a and y in the plane of a and b.", "The first three moduli are a polycrystal's, as Hill's means of Reuss's and Voigt's bounds, and they give the sound speeds and the Debye temperature. The hydrostatic bulk modulus is a single crystal's, in the limit of zero pressure. The minimum conductivity is Cahill's estimate of what vibrations alone would carry in the same solid fully disordered, at high temperature, and isn't the crystal's.", "An elastically stable crystal can still have unstable vibrations.", "The values leave out spin–orbit coupling.", "The remaining notes are on the crystal's structure and ground state.", "In our tests on thirteen oxides of pentavalent V, the gap in r²SCAN was from 13% narrower than the measured one to 30% wider, and more often wider."], "structure": {"cell": {"a": 5.385, "c": 7.417}, "sites": [["Ba", "1a", 0, 0, 0], ["Sn", "1b", 0, 0, 0.5], ["V", "2d", "1/3", "2/3", 0.261], ["O", "2d", "1/3", "2/3", 0.0391], ["O", "6g", 0.0779, 0.3257, 0.3277]], "relaxed_in": "r²SCAN", "starting_structure": "a calculated one from the Alexandria database"}, "values": {"bulk_modulus_GPa": 29.5, "shear_modulus_GPa": 28.9, "young_modulus_GPa": 65.3, "poisson_ratio": 0.13, "elastically_stable": true, "elastic_constants_GPa": {"C11": 58.0, "C12": -7.3, "C13": 27.8, "C33": 90.9, "C44": 35.8, "C14": 7.9, "C15": -0.9}, "density_g_per_cm3": 4.33, "hydrostatic_bulk_modulus_GPa": 25.2, "bulk_modulus_bounds_GPa": [25.2, 33.7], "shear_modulus_bounds_GPa": [26.3, 31.4], "universal_anisotropy_index": 1.3, "bulk_over_shear_modulus": 1.02, "young_moduli_along_x_y_z_GPa": [43.6, 43.6, 60.4], "linear_compressibilities_along_x_y_z_per_TPa": [20.6, 20.6, -1.6], "longitudinal_sound_speed_km_per_s": 3.96, "transverse_sound_speed_km_per_s": 2.58, "mean_sound_speed_km_per_s": 2.83, "debye_temperature_K": 338, "minimum_lattice_thermal_conductivity_W_per_m_K": 0.82}, "ground_state": {"method": "r²SCAN", "program": "dft", "energy_above_hull_meV_per_atom": 9, "magnetic_order": "none"}, "notes_on_the_results": {"notes": ["The remaining notes are on the crystal's structure and ground state.", "The crystal lies 9 meV per atom above another structure of this formula, one from our own calculations in space group C2/m."]}, "run_times": {"this_property": ["r²SCAN relaxation in a fixed cell for the elastic constants, 5 runs (12 atoms, 150 k-points): from 9 s (2 steps) to 21 s (6 steps) on 16 vCPUs (AMD EPYC), summing to 87 s."]}}